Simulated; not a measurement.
{"formula": "Nb2MnFe", "space_group": "Fm-3m", "property": "relaxed structure and formation energy", "method": {"name": "r²SCAN", "program": "dft", "known_error": "On magnetic metals in our tests, it missed measured formation enthalpies by 0.08 eV per atom and volumes by 2% on average. Its competing phases and elements may have used any of our builds. Put on one zero, their energies agreed within 0.13 meV per atom in nine of ten, but about one magnetic run in fifty ended in another state."}, "notes": ["A learned potential took the relaxation's first steps, and DFT finished it. No distortion of lower symmetry was looked for, except any that an order of spins or orbitals brings, so the crystal may be unstable against one.", "The hull is built from a list of measured and predicted phases of these elements, in the same method. Most of those were relaxed by a learned potential and then loosely by DFT, which in a few left the potential's cell as it was.", "In our tests the cohesive energies of 22 transition metals missed by 0.4 eV per atom on average, and a compound carries its elements' errors in proportion.", "The states at the Fermi level are averaged over about 0.1 eV.", "The formation energy is relative to bcc Nb, antiferromagnetic δ-Mn (lower in r²SCAN than its usual form) and ferromagnetic bcc Fe.", "Our list of phases has no other structure of this formula, so none was compared.", "r²SCAN puts the magnetic metals Cr, Fe and Co too low in energy beside many of their compounds, so one that has been made can seem unstable, most of all where that element is among its competing phases. In our tests, the formation energies of CoSb, Co₂P, Zr₂Co, HfCo₂, FeGe, FeSi and Cr₃Si lay about 0.1 to 0.2 eV per atom above measured ones, but those of Pt's alloys with Cr or Fe (CrPt₃, FePt, FePt₃ and Fe₃Pt) lay about as far below.", "r²SCAN can give a metal moments that are too large, or that the real one lacks, and can choose the wrong order."], "structure": {"cell": {"a": 6.125}, "sites": [["Nb", "8c", 0.25, 0.25, 0.25], ["Mn", "4a", 0, 0, 0], ["Fe", "4b", 0.5, 0.5, 0.5]], "relaxed_in": "r²SCAN", "before_relaxation": {"source": "a calculated one from the Alexandria database", "space_group": "Fm-3m", "cell": {"a": 6.147}, "sites": [["Nb", "8c", 0.25, 0.25, 0.25], ["Mn", "4a", 0, 0, 0], ["Fe", "4b", 0.5, 0.5, 0.5]]}}, "values": {"formation_energy_eV_per_atom": 0.059, "energy_above_hull_meV_per_atom": 102, "cohesive_energy_eV_per_atom": 5.13, "band_gap_eV": 0.0, "states_at_fermi_level_per_eV_per_atom": 0.65, "unenhanced_sommerfeld_coefficient_mJ_per_K2_per_mol_of_atoms": 1.53, "density_g_per_cm3": 8.57, "volume_Å3_per_atom": 14.36, "magnetic_order": "antiferromagnetic", "kind_of_order_is_decided_in_this_method": true, "net_moment_μB_per_formula_unit": 0.0, "dimensions_of_bonding": 3, "is_polar": false, "nearest_neighbours_Å": {"Nb–Fe": 2.65, "Nb–Mn": 2.65}, "neighbours": {"Nb": "4 Fe at 2.65 Å, 4 Mn at 2.65 Å and 6 Nb at 3.06 Å", "Mn": "8 Nb at 2.65 Å and 6 Fe at 3.06 Å", "Fe": "8 Nb at 2.65 Å and 6 Mn at 3.06 Å"}, "lowest_mixture_of_other_formulas": [{"formula": "NbMnFe4", "space_group": "F-43m", "share_of_atoms": 0.375, "formation_energy_eV_per_atom": -0.086, "structure_is_from": "Alexandria"}, {"formula": "Nb", "share_of_atoms": 0.344}, {"formula": "NbMn2", "space_group": "Ama2", "share_of_atoms": 0.281, "formation_energy_eV_per_atom": -0.037}], "energy_above_that_mixture_meV_per_atom": 102}, "run_times": {"relaxation_and_ground_state": ["The learned potential PET-OMat, first guess at the structure, which DFT may not use (4 atoms): 10 s on 4 vCPUs (AMD EPYC).", "r²SCAN single point, 12 runs: from 6 s (4 atoms, 9×9×9 k-mesh, light settings) to 33 s (8 atoms, 512 k-points, spin-polarised, light settings) on 4 vCPUs, summing to 3.1 min.", "r²SCAN single point, 3 runs (spin-polarised): from 15 s (16 atoms, 256 k-points, light settings) to 25 s (8 atoms, 2,048 k-points) on 16 vCPUs (AMD EPYC), summing to 56 s.", "r²SCAN relaxation, 2 runs (4 atoms, spin-polarised): 12 s (9×9×9 k-mesh, 4 steps) and 14 s (8×8×8 k-mesh, 8 steps) on 4 vCPUs.", "r²SCAN relaxation, 4 runs (spin-polarised, 4 steps): from 12 s (4 atoms, 15×15×15 k-mesh) to 28 s (8 atoms, 2,048 k-points) on 16 vCPUs (AMD EPYC), summing to 65 s.", "r²SCAN single point, 3 runs (spin-polarised, light settings): from 13 s (4 atoms, 9×9×9 k-mesh) to 3.4 min (8 atoms, 432 k-points) on 4 vCPUs, summing to 3.9 min.", "r²SCAN single point with band energies (8 atoms, 2,048 k-points, bands at 186 k-points, spin-polarised): 29 s on 16 vCPUs (AMD EPYC).", "Together these used 70 vCPU-minutes."]}}